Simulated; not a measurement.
{"formula": "FePuF5", "space_group": "C2/c", "property": "relaxed structure and formation energy", "method": {"name": "r²SCAN+U (U = 2.5 eV on Fe)", "program": "dft", "known_error": "On oxides and halides with a U in our tests, it missed measured formation enthalpies by 0.03 eV per atom and volumes by 1% on average."}, "notes": ["A learned potential took the relaxation's first steps, and DFT finished it. No distortion of lower symmetry was looked for, except any that an order of spins or orbitals brings, so the crystal may be unstable against one.", "The values with spin–orbit coupling rest on a further run, with no atom moved and the spins started along c. All the others leave it out. With Pa to Cm we haven't tested the coupling's effect on the formation energy against measurement, and it can differ much between functionals and between programs.", "The hull is built from a list of measured and predicted phases of these elements, in the same method. Most of those were relaxed by a learned potential and then loosely by DFT, which in a few left the potential's cell as it was.", "The energies of the metals with a U, and of O₂, F₂ and Cl₂, each have a shift that is fitted to measured formation enthalpies.", "In our tests on fluorides of Cr and Co, the method favoured the metal's higher valence by about 0.2 eV per metal atom, which bears on the energy above the hull.", "The density takes Pu's mass number as 244.", "A label such as F1 counts that element's sites, in the structure's order.", "Our list of phases has no other structure of this formula, so none was compared.", "A partly filled 5f shell has several states in r²SCAN, and a calculation can end in one that is up to 0.1 eV per atom above the lowest, with another gap and another ranking of the magnetic orders.", "The moments on plutonium are the spins alone, without the orbital moment, which opposes the spin and is usually as large or larger. The real moments on plutonium, and their order, may be quite different, or they may vanish. With five 5f electrons plutonium's real moment is about 1 μB at most, and with six it is zero, so a larger spin here doesn't mean a larger real moment.", "Plutonium has no stable isotope, so this crystal is radioactive.", "Its gap is called direct or indirect in the zone of the magnetic cell, which is twice as large as the crystal's primitive cell and folds its bands. r²SCAN puts the filled 5f levels of plutonium too high and the empty ones too low, so the real gap may be much wider than r²SCAN's, as it was by 1.5 to 2 eV in our tests of three dioxides.", "With spin–orbit coupling a gap in r²SCAN+U is usually too narrow, so it needn't be nearer the real one than the gap without.", "r²SCAN+U can choose the wrong magnetic order, or give one to a crystal that really has none."], "caution": "Some of these results are doubtful; see the notes after them.", "structure": {"cell": {"a": 9.318, "b": 6.837, "c": 7.925, "beta": 115.25}, "sites": [["Fe", "4a", 0, 0, 0], ["Pu", "4e", 0, 0.4524, 0.25], ["F", "4e", 0, 0.1055, 0.25], ["F", "8f", 0.0135, 0.3114, 0.9736], ["F", "8f", 0.2336, 0.0256, 0.6232]], "relaxed_in": "r²SCAN+U (U = 2.5 eV on Fe)", "before_relaxation": {"source": "a calculated one from the Alexandria database", "space_group": "C2/c", "cell": {"a": 9.372, "b": 6.908, "c": 7.958, "beta": 115.02}, "sites": [["Fe", "4a", 0, 0, 0], ["Pu", "4e", 0, 0.4533, 0.25], ["F", "4e", 0, 0.1058, 0.25], ["F", "8f", 0.0111, 0.3112, 0.9712], ["F", "8f", 0.2363, 0.0236, 0.6236]]}}, "values": {"formation_energy_eV_per_atom": -3.401, "energy_above_hull_meV_per_atom": 92, "band_gap_eV": 1.24, "gap_is_direct": true, "least_direct_gap_eV": 1.24, "density_g_per_cm3": 5.74, "volume_Å3_per_atom": 16.31, "magnetic_order": "antiferromagnetic", "kind_of_order_is_decided_in_this_method": true, "net_moment_μB_per_formula_unit": 0.0, "formation_energy_with_spin_orbit_eV_per_atom": -3.379, "band_gap_with_spin_orbit_eV": 1.05, "dimensions_of_bonding": 3, "is_polar": false, "nearest_neighbours_Å": {"Fe–F": 1.98, "Pu–F": 2.25}, "neighbours": {"Fe": "6 F (2 at 1.98, 2 at 2.11 and 2 at 2.15 Å) [FeF₆ octahedron, angles 77 to 103°]", "Pu": "7 F at 2.25 to 2.44 Å [distorted PuF₇ pentagonal bipyramid]", "F1": "2 Fe at 2.11 Å (140° apart) and 1 Pu at 2.37 Å", "F2": "1 Fe at 2.15 Å and 2 Pu at 2.36 and 2.44 Å", "F3": "1 Fe at 1.98 Å and 1 Pu at 2.25 Å"}, "shortest_distances_of_other_pairs_Å": {"Fe–Pu": 3.67, "Fe–Fe": 3.96}, "lowest_mixture_of_other_formulas": [{"formula": "PuF3", "space_group": "P6_3cm", "share_of_atoms": 0.571, "formation_energy_eV_per_atom": -4.209, "structure_is_by_analogy": true}, {"formula": "FeF2", "space_group": "P4_2/mnm", "share_of_atoms": 0.429, "formation_energy_eV_per_atom": -2.537, "structure_is_from": "the Materials Project"}], "energy_above_that_mixture_meV_per_atom": 92}, "notes_on_the_results": {"notes": ["Through its 6 F, Fe shares edges with 2 Pu, and corners with 2 Fe (Fe–F–Fe 140°) and 4 Pu. Through its 7 F, Pu shares edges with 2 Fe and 2 Pu, and corners with 4 Fe.", "The formation energy is relative to Fe's fitted energy, distorted δ-Pu (not its usual form, antiferromagnetic in r²SCAN, unlike the real metal) and F₂'s fitted energy.", "Occupations of the d shells' natural orbitals, out of 1 for each spin, with U = 2.5 eV on Fe: Fe, majority 1.00 × 3, 0.99 × 2 and minority 0.99, 0.10, 0.06, 0.03 × 2.", "The electrons with a U may settle in several states, and this is the lowest that a search found in this cell.", "Its band edges weren't searched for again with spin–orbit coupling, so its gap with that may be too wide."]}, "run_times": {"relaxation_and_ground_state": ["The learned potential PET-OMat, first guess at the structure, which DFT may not use (14 atoms): 11 s on 4 vCPUs (Intel Xeon).", "r²SCAN+U single point, 12 runs (spin-polarised): from 27 s (14 atoms, 32 k-points, light settings) to 5.0 min (14 atoms, 48 k-points) on 4 vCPUs (Intel Xeon), summing to 18 min.", "r²SCAN+U single point, 9 runs (spin-polarised): from 15 s (28 atoms, 24 k-points, light settings) to 3.2 min (28 atoms, 96 k-points) on 16 vCPUs (Intel Xeon), summing to 8.6 min.", "r²SCAN+U search for the lowest filling of the orbitals, 2 runs (spin-polarised, light settings): 36 s (28 atoms, 8 k-points) and 1.8 min (14 atoms, 15 k-points) on 4 vCPUs (Intel Xeon).", "r²SCAN+U relaxation (14 atoms, 45 k-points, spin-polarised, 8 steps): 62 s on 16 vCPUs (Intel Xeon).", "r²SCAN+U single point with band energies, 3 runs (28 atoms, spin-polarised): from 71 s (18 k-points, bands at 13 k-points) to 3.8 min (96 k-points, bands at 65 k-points) on 16 vCPUs (Intel Xeon), summing to 8.4 min.", "r²SCAN+U+SOC single point with band energies (28 atoms, 18 k-points, bands at 13 k-points): 27 min on 16 vCPUs (Intel Xeon).", "Together these used 13 vCPU-hours."]}}